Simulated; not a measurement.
{"formula": "KV2O4(IO3)3", "space_group": "Ima2", "property": "relaxed structure and ground state", "method": {"name": "LAK", "program": "VASP 6.6.1", "in_general": "The crystal is relaxed with density functional theory in VASP, a plane-wave PAW code, using LAK, a meta-GGA functional, with spin. DFT starts from a learned potential's guess (PET-MAD or PET-OMat) where that lies near the starting structure, and from the starting structure too where the guess goes far. A few collinear magnetic orders are tried wherever a moment survives, and the relaxation keeps the starting symmetry unless such an order lowers it. All this is at 0 K, for perfectly ordered crystals, without zero-point energy, spin–orbit coupling, a Hubbard U or long-range dispersion forces. VASP gives the energies, forces and stresses, and our own optimiser moves the atoms and the cell, with the stress corrected for the finite cutoff."}, "values": {"volume_Å3_per_atom": 15.59, "density_g_per_cm3": 4.09, "formation_energy_eV_per_atom": -1.328, "band_gap_eV": 1.97, "least_direct_gap_eV": 1.98, "magnetic_order": "none"}, "structure": {"cell": {"a": 13.875, "b": 10.367, "c": 8.235}, "sites": [["K", "4b", 0.25, 0.1059, 0.0141], ["V", "8c", 0.1293, 0.0164, 0.4587], ["I", "4b", 0.25, 0.7149, 0.2142], ["I", "8c", 0.0133, 0.2443, 0.2301], ["O", "4a", 0, 0, 0.5022], ["O", "4b", 0.25, 0.5212, 0.8783], ["O", "4b", 0.25, 0.6463, 0.4132], ["O", "8c", 0.0445, 0.161, 0.9036], ["O", "8c", 0.1013, 0.109, 0.2551], ["O", "8c", 0.0953, 0.6617, 0.8005], ["O", "8c", 0.1498, 0.6172, 0.1294], ["O", "8c", 0.1543, 0.1394, 0.5701]], "relaxed_in": "LAK", "starting_structure": "a measured one from the Crystallography Open Database", "before_relaxation": {"space_group": "Ima2", "cell": {"a": 14.136, "b": 10.201, "c": 8.064}, "sites": [["K", "4b", 0.25, 0.1102, 0], ["V", "8c", 0.1285, 0.0163, 0.4576], ["I", "4b", 0.25, 0.7178, 0.2138], ["I", "8c", 0.0088, 0.2446, 0.2306], ["O", "4a", 0, 0, 0.5167], ["O", "4b", 0.25, 0.5158, 0.8722], ["O", "4b", 0.25, 0.6489, 0.4195], ["O", "8c", 0.0384, 0.1574, 0.9034], ["O", "8c", 0.0968, 0.111, 0.2551], ["O", "8c", 0.0973, 0.6564, 0.8021], ["O", "8c", 0.1522, 0.6196, 0.1287], ["O", "8c", 0.1542, 0.1411, 0.5747]]}}, "measured": ["Measured at an unlisted temperature: a = 14.136 Å, b = 10.201 Å and c = 8.064 Å (Sun et al., Journal of the American Chemical Society, 2011; COD 4105915). The relaxed volume is 1.9% larger. In the measured cell, the relaxed fractional coordinates put every atom within 0.13 Å of its measured place."], "notes_on_the_results": {"notes": ["Relaxed KV₂O₄(IO₃)₃: space group Ima2, 38 atoms in the primitive cell, 15.59 Å³ per atom, 4.09 g/cm³", "Neighbours: K has 8 O at 2.74 to 3.28 Å [2 more O at 3.91 Å]. V has 6 O (1 at 1.61, 4 at 1.84 to 1.99 and 1 at 2.31 Å) [VO₆ octahedron, uneven bonds, angles 79 to 100°]. I1 and I2 have 3 O at 1.79 to 1.87 Å [IO₃ trigonal pyramid]. O1 has 2 V at 1.84 Å (158° apart). O2 has 2 V at 1.84 Å (131° apart) and 1 K at 3.28 Å. O3 and O4 have 1 I at 1.79 Å and 1 K at 2.74 to 3.05 Å. O5 has 1 I at 1.87 Å, 1 V at 1.97 Å (I–O–V 126°) and 1 K at 2.86 Å. O6 has 1 I at 1.83 Å and 1 V at 2.31 Å (I–O–V 136°). O7 has 1 I at 1.86 Å and 1 V at 1.99 Å (I–O–V 139°). O8 has 1 V at 1.61 Å and 1 K at 2.99 Å. The shortest V–V distance is 3.35 Å.", "Formation energy: −1.328 eV per atom, from bcc K (space group Im-3m), bcc V (space group Im-3m, antiferromagnetic in LAK, unlike the real metal), solid I₂ (space group Cmce) and O₂ molecules.", "Magnetism: no moments survive from a start with parallel spins.", "Band gap (LAK): 1.97 eV, indirect, from a point near k = (0.83, 0, 0) to the zone-boundary point k = (1, 0, 0). At their nearest, the two edges' k-points lie 0.08 Å⁻¹ apart. The least direct gap is 1.98 eV, at the zone-boundary point k = (1, 0, 0). Here k is in the reciprocal axes of the conventional cell."]}, "run_times": {"this_calculation": ["The learned potential PET-OMat, first guess at the structure, which DFT may not use (38 atoms): 9 s on 4 vCPUs (Intel Xeon).", "VASP, LAK single point (38 atoms, 16 k-points, spin-polarised, light settings): 32 min on 4 vCPUs (AMD EPYC).", "VASP, LAK single point (38 atoms, 45 k-points): 14 min on 16 vCPUs (Intel Xeon).", "The learned potential PET-OMat, finite-difference Hessian to precondition DFT's relaxation (38 atoms): 23 s on 4 vCPUs (Intel Xeon).", "VASP, LAK relaxation (38 atoms, 16 k-points, 5 steps): 24 min on 16 vCPUs (AMD EPYC).", "VASP, LAK single point with band energies (38 atoms, 3×3×3 k-mesh, bands at 52 k-points): 47 min on 16 vCPUs (Intel Xeon).", "Together these used 25 vCPU-hours."]}}